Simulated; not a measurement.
{"material": "Ba(110) on SrHfO₃(001) (orthorhombic perovskite structure)", "family": "metal films on oxides and halides", "design": {"metal": "Ba(110)", "substrate": "SrHfO3(001)"}, "interface": "Ba(110) on SrHfO₃(001) (orthorhombic perovskite structure)", "metal_structure": "bcc", "model": "A clean film on a clean face, at 0 K. It is strained to a common cell with at least six of its atoms to a layer, and never to a smaller one or a multiple of that, even where the two lattices match, so it usually meets the face at many different sites. The work of adhesion is the work to part them, or twice the metal's surface energy if that is less. The contact angle follows from it by the Young–Dupré equation.", "method": "r²SCAN+rVV10 with PAW at 450 eV, in the DFT code. The learned potential PET-MAD searched for the face's reconstruction and the film's placing, and DFT relaxed the lowest that it found, with the ceramic's lower half held and the film's outer layers rigid. There is no dipole correction. Each material's crystal and surface energy, and an insulator's band edges, were calculated once beforehand, and aren't among this design's timed runs.", "check_against_measurements": {"summary": "The work of adhesion was compared with published wetting, mostly read at second hand (Harding 1970, Ogino 1973, Li 1992, Gladkikh 2015, and others). Nearly all is of liquid drops, whose works were divided by 0.78, the median ratio of the liquids' measured tensions to the calculated surface energies. On 46 pairs, changes were 0.73 J/m² off, against 0.84 for predicting none, but changes of substrate alone were no better than predicting none, and Fe, Co and Ni on silica came out about 1 J/m² too low. So the least change is supported only for a change of metal. A single contact angle, fitted to all pairs, does better, at 0.60. Pairs that reacted in the laboratory were left out, though some are allowed here, such as Ti on MgO. The angle was not scored, and the height and the barrier are unchecked. Three pairs that were found later, on Y₂O₃ and BaTiO₃, were missed by 0.4 to 0.6 J/m², and leave those figures nearly as they are. Only 16 of the listed crystals were compared, so the rest are unchecked, as are films of Sb, Bi and compounds.", "properties": {"work of adhesion": {"bar": "missed, with an error in a change of 0.73 J/m² where at most 0.45 was allowed, and 73% of signs right where 80% were needed", "least_change_taken_as_resolved": "0.8 J/m²"}}, "failed": {"a work of adhesion's change between two substrates": "an error in a change of 0.68 J/m², against a bar of 0.45 and 0.60 for predicting no change"}}, "warnings": ["A barrier below about 1 eV may be no barrier at all, since r²SCAN's Fermi level stops near its own conduction edge, which lies up to 0.8 eV below HSE06's."], "caution": "Some of these results are doubtful; see the notes after them.", "work_of_adhesion_J_per_m2": 0.8, "work_to_part_J_per_m2": 0.88, "work_to_part_before_sides_relax_J_per_m2": 1.58, "work_to_part_by_PET_MAD_J_per_m2": 0.71, "given_back_as_sides_relax_J_per_m2": {"film": 0.19, "ceramic": 0.51}, "contact_angle_degrees": 0, "metal_surface_energy_J_per_m2": 0.4, "ceramic_surface_energy_mean_of_both_faces_J_per_m2": 1.63, "first_layer_above_highest_ceramic_atom_angstrom": 1.79, "first_layer_to_nearest_ceramic_atom": {"Ba–O": {"least_angstrom": 2.51, "mean_angstrom": 2.87, "film_atoms": 8, "film_atoms_near_the_least": 7, "near_means_within_angstrom": 0.35}, "Ba–Sr": {"least_angstrom": 3.4, "mean_angstrom": 3.75, "film_atoms": 8, "film_atoms_near_the_least": 4, "near_means_within_angstrom": 0.35}, "Ba–Hf": {"least_angstrom": 3.55, "mean_angstrom": 3.91, "film_atoms": 8, "film_atoms_near_the_least": 5, "near_means_within_angstrom": 0.35}}, "in_the_top_angstrom_of_a_cell_of_the_bare_face": "4 O, 2 Sr and 2 Hf", "area_angstrom2": 141.2, "film_principal_strains": [-0.0005, -0.0049], "angle_as_laid_between_film_shortest_in_plane_bond_and_face_shortest_repeat_degrees": 0.0, "k_mesh": [3, 2, 1], "electron_barrier_with_HSE06_edges_eV": 0.94, "ceramic_HSE06_gap_on_its_mesh_eV": 5.88, "barrier_range_over_the_middle_atoms_eV": 0.44, "barrier_definition": "The bulk's HSE06 conduction edge, lined up on the electrostatic potential at the slab's middle atoms, less the slab's r²SCAN+rVV10 Fermi level. The range is the span of those atoms' line-ups. That span is between single sites of a thin, relaxed slab, and isn't the mean's error. In 173 test designs the innermost atoms alone moved the mean by at most about 0.25 eV.", "bulk_HSE06_and_r2SCAN_edges_seconds_on_16_CPUs": 79, "crystals": ["SrHfO₃ is indexed in Pnma, with a = 5.781 Å, b = 8.139 Å, c = 5.754 Å, as DFT relaxed it. It started from the Materials Project's entry mp-3378, which PET-MAD relaxed first."], "structure_relaxed_by_PET_MAD": {"cell_angstrom": [[5.781, 8.139, 0.0], [-11.562, 8.139, 0.0], [0.0, 0.0, 34.579]], "elements": ["O", "O", "O", "O", "O", "O", "O", "O", "O", "Sr", "Sr", "Sr", "Hf", "Hf", "Hf", "Hf", "Hf", "Hf", "Sr", "Sr", "Sr", "O", "O", "O", "O", "O", "O", "O", "O", "O", "O", "O", "O", "O", "O", "O", "O", "O", "O", "Sr", "Sr", "Sr", "Hf", "Hf", "Hf", "Hf", "Hf", "Hf", "Sr", "Sr", "Sr", "O", "O", "O", "O", "O", "O", "O", "O", "O", "O", "O", "O", "O", "O", "O", "O", "O", "O", "Sr", "Sr", "Sr", "Hf", "Hf", "Hf", "Hf", "Hf", "Hf", "Sr", "Sr", "Sr", "O", "O", "O", "O", "O", "O", "O", "O", "O", "O", "O", "O", "O", "O", "O", "O", "O", "O", "Sr", "Sr", "Sr", "Hf", "Hf", "Hf", "Hf", "Hf", "Hf", "Sr", "Sr", "Sr", "O", "O", "O", "O", "O", "O", "O", "O", "O", "Ba", "Ba", "Ba", "Ba", "Ba", "Ba", "Ba", "Ba", "Ba", "Ba", "Ba", "Ba", "Ba", "Ba", "Ba", "Ba", "Ba", "Ba", "Ba", "Ba", "Ba", "Ba", "Ba", "Ba", "Ba", "Ba", "Ba", "Ba", "Ba", "Ba", "Ba", "Ba"], "positions_angstrom": [[-7.68, 8.093, 5.5], [3.882, 8.093, 5.5], [-1.899, 8.093, 5.5], [-1.899, 12.255, 5.5], [-7.68, 12.255, 5.5], [-1.899, 4.115, 5.5], [0.201, 10.174, 6.038], [-5.58, 10.174, 6.038], [0.201, 2.034, 6.038], [-3.05, 14.244, 6.349], [2.731, 6.104, 6.349], [-3.05, 6.104, 6.349], [-6.023, 8.187, 6.476], [5.54, 8.187, 6.476], [-0.242, 8.187, 6.476], [-6.023, 12.161, 6.476], [-0.242, 4.021, 6.476], [-0.242, 12.161, 6.476], [-3.032, 10.174, 6.189], [-8.813, 10.174, 6.189], [2.749, 10.174, 6.189], [-5.636, 14.243, 6.472], [0.145, 6.104, 6.472], [-5.636, 6.104, 6.472], [-4.126, 12.039, 7.608], [1.655, 3.899, 7.608], [-4.126, 3.899, 7.608], [-4.126, 8.309, 7.608], [-9.907, 8.309, 7.608], [1.655, 8.309, 7.608], [-1.138, 8.389, 8.194], [-6.919, 8.389, 8.194], [4.643, 8.389, 8.194], [-1.138, 11.958, 8.194], [-6.919, 11.958, 8.194], [-1.138, 3.819, 8.194], [-8.516, 6.104, 8.876], [3.046, 6.104, 8.876], [-2.735, 6.104, 8.876], [-5.62, 10.174, 9.342], [0.161, 2.034, 9.342], [0.161, 10.174, 9.342], [-2.946, 8.123, 9.261], [-8.727, 8.123, 9.261], [2.835, 8.123, 9.261], [-2.946, 12.225, 9.261], [2.835, 4.086, 9.261], [-2.946, 4.086, 9.261], [-5.932, 6.104, 9.324], [-5.932, 14.243, 9.324], [-0.151, 6.104, 9.324], [-2.992, 10.174, 9.632], [-8.772, 10.174, 9.632], [2.79, 10.174, 9.632], [-4.524, 12.51, 10.546], [1.257, 4.371, 10.546], [-4.524, 4.371, 10.546], [-10.305, 7.838, 10.546], [1.257, 7.838, 10.546], [-4.524, 7.838, 10.546], [-7.435, 7.884, 11.009], [4.123, 7.854, 10.993], [-1.662, 7.868, 11.003], [-1.662, 12.479, 11.006], [-7.43, 12.467, 10.992], [-1.665, 4.334, 10.998], [-0.139, 10.172, 11.909], [-5.884, 10.181, 11.992], [-0.158, 2.026, 11.932], [-3.004, 14.228, 12.187], [2.726, 6.096, 12.135], [-3.0, 6.109, 12.209], [-5.782, 8.095, 12.18], [5.732, 8.105, 12.184], [-0.026, 8.112, 12.203], [-5.79, 12.266, 12.184], [-0.034, 4.091, 12.184], [-0.031, 12.224, 12.194], [-2.774, 10.183, 12.126], [-8.544, 10.194, 12.064], [-2.791, 2.03, 12.111], [-5.516, 14.26, 12.56], [0.169, 6.096, 12.562], [-5.569, 6.094, 12.571], [-4.077, 11.931, 13.441], [1.698, 3.693, 13.37], [-4.139, 3.676, 13.483], [-4.073, 8.446, 13.426], [-9.899, 8.524, 13.445], [1.678, 8.522, 13.439], [-1.204, 8.193, 13.921], [-6.91, 8.196, 13.937], [4.587, 8.153, 13.926], [-1.177, 12.135, 13.924], [-6.945, 12.222, 13.905], [-1.227, 3.992, 13.918], [-8.704, 6.167, 14.93], [2.567, 6.094, 14.641], [-3.096, 6.071, 14.896], [-5.755, 10.228, 14.821], [-0.034, 2.03, 14.95], [0.016, 10.103, 15.038], [-2.972, 8.173, 15.088], [-8.712, 8.277, 14.985], [2.778, 8.082, 15.087], [-2.924, 12.184, 15.109], [2.792, 4.086, 15.013], [-3.01, 3.99, 15.081], [-5.845, 6.121, 15.08], [-5.713, 14.225, 15.061], [-0.047, 6.015, 15.077], [-2.653, 10.18, 15.455], [-8.219, 10.229, 15.449], [-2.546, 1.993, 15.513], [-4.523, 12.282, 16.327], [1.216, 3.883, 16.187], [-4.449, 3.996, 16.517], [-10.029, 8.231, 16.47], [1.173, 8.147, 16.264], [-4.537, 8.183, 16.342], [0.33, 7.279, 18.455], [2.067, 2.276, 18.013], [-4.303, 10.277, 17.974], [-3.731, 6.214, 18.033], [-2.686, 2.061, 18.195], [4.28, 5.925, 18.832], [-9.114, 6.268, 17.972], [-0.511, 11.699, 18.534], [1.9, 8.58, 22.112], [3.195, 4.417, 22.236], [-3.938, 12.599, 21.991], [-2.374, 8.63, 21.935], [-1.007, 4.453, 21.805], [0.355, 0.35, 21.902], [-6.788, 8.483, 21.7], [-5.249, 4.482, 22.199], [0.403, 6.507, 25.537], [1.848, 2.438, 25.537], [-5.378, 10.577, 25.537], [-3.933, 6.507, 25.537], [-2.487, 2.438, 25.537], [4.739, 6.507, 25.537], [-8.268, 6.507, 25.537], [-1.042, 10.577, 25.537], [1.848, 8.542, 29.079], [3.294, 4.472, 29.079], [-3.933, 12.612, 29.079], [-2.487, 8.542, 29.079], [-1.042, 4.472, 29.079], [0.403, 0.403, 29.079], [-6.823, 8.542, 29.079], [-5.378, 4.472, 29.079]]}, "structure_relaxed_by_DFT": {"cell_angstrom": [[5.781, 8.139, 0.0], [-11.562, 8.139, 0.0], [0.0, 0.0, 34.579]], "elements": ["O", "O", "O", "O", "O", "O", "O", "O", "O", "Sr", "Sr", "Sr", "Hf", "Hf", "Hf", "Hf", "Hf", "Hf", "Sr", "Sr", "Sr", "O", "O", "O", "O", "O", "O", "O", "O", "O", "O", "O", "O", "O", "O", "O", "O", "O", "O", "Sr", "Sr", "Sr", "Hf", "Hf", "Hf", "Hf", "Hf", "Hf", "Sr", "Sr", "Sr", "O", "O", "O", "O", "O", "O", "O", "O", "O", "O", "O", "O", "O", "O", "O", "O", "O", "O", "Sr", "Sr", "Sr", "Hf", "Hf", "Hf", "Hf", "Hf", "Hf", "Sr", "Sr", "Sr", "O", "O", "O", "O", "O", "O", "O", "O", "O", "O", "O", "O", "O", "O", "O", "O", "O", "O", "Sr", "Sr", "Sr", "Hf", "Hf", "Hf", "Hf", "Hf", "Hf", "Sr", "Sr", "Sr", "O", "O", "O", "O", "O", "O", "O", "O", "O", "Ba", "Ba", "Ba", "Ba", "Ba", "Ba", "Ba", "Ba", "Ba", "Ba", "Ba", "Ba", "Ba", "Ba", "Ba", "Ba", "Ba", "Ba", "Ba", "Ba", "Ba", "Ba", "Ba", "Ba", "Ba", "Ba", "Ba", "Ba", "Ba", "Ba", "Ba", "Ba"], "positions_angstrom": [[-7.68, 8.093, 5.5], [3.882, 8.093, 5.5], [-1.899, 8.093, 5.5], [-1.899, 12.255, 5.5], [-7.68, 12.255, 5.5], [-1.899, 4.115, 5.5], [0.201, 10.174, 6.038], [-5.58, 10.174, 6.038], [0.201, 2.034, 6.038], [-3.05, 14.244, 6.349], [2.731, 6.104, 6.349], [-3.05, 6.104, 6.349], [-6.023, 8.187, 6.476], [5.54, 8.187, 6.476], [-0.242, 8.187, 6.476], [-6.023, 12.161, 6.476], [-0.242, 4.021, 6.476], [-0.242, 12.161, 6.476], [-3.032, 10.174, 6.189], [-8.813, 10.174, 6.189], [2.749, 10.174, 6.189], [-5.636, 14.243, 6.472], [0.145, 6.104, 6.472], [-5.636, 6.104, 6.472], [-4.126, 12.039, 7.608], [1.655, 3.899, 7.608], [-4.126, 3.899, 7.608], [-4.126, 8.309, 7.608], [-9.907, 8.309, 7.608], [1.655, 8.309, 7.608], [-1.138, 8.389, 8.194], [-6.919, 8.389, 8.194], [4.643, 8.389, 8.194], [-1.138, 11.958, 8.194], [-6.919, 11.958, 8.194], [-1.138, 3.819, 8.194], [-8.516, 6.104, 8.876], [3.046, 6.104, 8.876], [-2.735, 6.104, 8.876], [-5.62, 10.174, 9.342], [0.161, 2.034, 9.342], [0.161, 10.174, 9.342], [-2.946, 8.123, 9.261], [-8.727, 8.123, 9.261], [2.835, 8.123, 9.261], [-2.946, 12.225, 9.261], [2.835, 4.086, 9.261], [-2.946, 4.086, 9.261], [-5.932, 6.104, 9.324], [-5.932, 14.243, 9.324], [-0.151, 6.104, 9.324], [-2.992, 10.174, 9.632], [-8.772, 10.174, 9.632], [2.79, 10.174, 9.632], [-4.524, 12.51, 10.546], [1.257, 4.371, 10.546], [-4.524, 4.371, 10.546], [-10.305, 7.838, 10.546], [1.257, 7.838, 10.546], [-4.524, 7.838, 10.546], [-7.436, 7.863, 10.946], [4.128, 7.83, 10.924], [-1.661, 7.854, 10.939], [-1.657, 12.504, 10.937], [-7.43, 12.496, 10.931], [-1.66, 4.358, 10.932], [-0.144, 10.175, 11.811], [-5.92, 10.183, 11.893], [-0.16, 2.026, 11.824], [-3.021, 14.23, 12.187], [2.705, 6.104, 12.13], [-3.021, 6.109, 12.188], [-5.803, 8.108, 12.181], [5.713, 8.117, 12.18], [-0.038, 8.126, 12.206], [-5.808, 12.259, 12.189], [-0.054, 4.075, 12.188], [-0.046, 12.218, 12.196], [-2.763, 10.193, 12.168], [-8.55, 10.193, 12.104], [-2.792, 2.033, 12.168], [-5.566, 14.262, 12.546], [0.119, 6.096, 12.544], [-5.621, 6.097, 12.555], [-4.122, 11.922, 13.386], [1.669, 3.721, 13.32], [-4.166, 3.708, 13.433], [-4.104, 8.452, 13.364], [-9.925, 8.504, 13.389], [1.637, 8.513, 13.382], [-1.241, 8.271, 13.859], [-6.954, 8.246, 13.872], [4.515, 8.214, 13.837], [-1.241, 12.06, 13.84], [-6.997, 12.181, 13.853], [-1.27, 3.925, 13.846], [-8.695, 6.152, 14.778], [2.562, 6.096, 14.604], [-3.039, 6.085, 14.779], [-5.826, 10.23, 14.89], [-0.123, 1.997, 15.057], [-0.038, 10.108, 15.084], [-3.023, 8.173, 15.051], [-8.766, 8.245, 14.972], [2.722, 8.074, 15.082], [-2.984, 12.205, 15.087], [2.739, 4.093, 14.998], [-3.057, 4.035, 15.074], [-5.92, 6.128, 15.086], [-5.793, 14.266, 15.071], [-0.12, 5.987, 15.061], [-2.796, 10.186, 15.368], [-8.344, 10.214, 15.327], [-2.708, 2.008, 15.402], [-4.558, 12.359, 16.284], [1.167, 3.903, 16.143], [-4.51, 4.077, 16.453], [-10.17, 8.162, 16.352], [1.114, 8.105, 16.22], [-4.574, 8.108, 16.268], [0.326, 7.162, 18.413], [2.082, 2.28, 17.978], [-4.325, 10.266, 17.938], [-3.742, 6.256, 18.083], [-2.648, 2.104, 18.116], [4.361, 6.111, 18.918], [-9.118, 6.278, 17.988], [-0.5, 11.564, 18.542], [1.939, 8.584, 22.094], [3.276, 4.334, 22.25], [-3.888, 12.615, 22.013], [-2.356, 8.626, 21.959], [-0.951, 4.441, 21.786], [0.447, 0.386, 22.022], [-6.74, 8.441, 21.627], [-5.216, 4.506, 22.178], [0.424, 6.51, 25.571], [1.869, 2.441, 25.571], [-5.357, 10.58, 25.571], [-3.912, 6.51, 25.571], [-2.466, 2.441, 25.571], [4.76, 6.51, 25.571], [-8.248, 6.51, 25.571], [-1.021, 10.58, 25.571], [1.869, 8.545, 29.113], [3.315, 4.476, 29.113], [-3.912, 12.615, 29.113], [-2.466, 8.545, 29.113], [-1.021, 4.476, 29.113], [0.424, 0.406, 29.113], [-6.802, 8.545, 29.113], [-5.357, 4.476, 29.113]]}, "work_of_adhesion_is_capped": "The calculated work to part is larger than the metal's own work of cohesion, so the work of adhesion is the latter. The work to part is the interface's, and a margin of under about 0.1 J/m² doesn't settle which would break first.", "notes_on_the_results": {"warnings": ["The first layer's atoms have moved sideways against one another by 0.7 Å in rms, so that layer has turned or rearranged under the rest of the film, and the results are for that structure. In PET-MAD this placing takes 0.71 J/m² to part, against a median of 0.68 for all 16.", "The ceramic's top, from which the height is taken, is at its highest O, and 0.48 Å above the bare face's. Of the atoms in its outer 1 Å, 6 of 12 O have risen by 0.17 to 0.48 Å, 4 of 12 O have sunk by 0.11 to 0.39 Å and 3 of 6 Sr have sunk by 0.21 to 0.41 Å. The rest have kept their heights within 0.1 Å."]}, "run_times": ["search of a film's placings with PET-MAD (152 atoms): 279 s on 16 vCPUs (AMD EPYC).", "r²SCAN+rVV10 relaxation of a slab, 5 runs (32 to 152 atoms): 51 to 1,756 s each on 16 vCPUs (AMD EPYC, Intel Xeon).", "r²SCAN+rVV10 levels of a slab (152 atoms): 616 s on 16 vCPUs (Intel Xeon)."]}